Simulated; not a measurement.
{"formula": "Na9Co2O7", "space_group": "Pca2_1", "property": "band gap", "method": {"name": "HSE06, without phonons or spin–orbit coupling", "program": "dft", "known_error": "In our tests on 44 magnetic insulators of 3d metals, HSE06 missed the measured gap, mostly an edge of absorption, by 0.7 eV on average, and was usually too wide."}, "notes": ["Excitations within a partly filled d shell can absorb light far below this gap.", "Coordinates of k are in the reciprocal axes of the conventional cell.", "The remaining notes are on the crystal's structure and ground state.", "r²SCAN+U can choose the wrong magnetic order, or give one to a crystal that really has none."], "structure": {"cell": {"a": 9.389, "b": 9.787, "c": 10.255}, "sites": [["Na", "4a", 0.0131, 0.2416, 0], ["Na", "4a", 0.0158, 0.6626, 0.252], ["Na", "4a", 0.0746, 0.1685, 0.2633], ["Na", "4a", 0.0749, 0.5467, 0.9851], ["Na", "4a", 0.0904, 0.0146, 0.5363], ["Na", "4a", 0.151, 0.0554, 0.837], ["Na", "4a", 0.1575, 0.6071, 0.6483], ["Na", "4a", 0.2149, 0.274, 0.5704], ["Na", "4a", 0.2205, 0.786, 0.9031], ["Co", "4a", 0.1586, 0.8973, 0.1596], ["Co", "4a", 0.189, 0.4355, 0.3239], ["O", "4a", 0.0401, 0.7779, 0.0585], ["O", "4a", 0.0898, 0.4178, 0.1635], ["O", "4a", 0.0956, 0.9224, 0.3321], ["O", "4a", 0.1546, 0.8362, 0.6855], ["O", "4a", 0.1571, 0.5836, 0.4263], ["O", "4a", 0.1632, 0.0629, 0.0692], ["O", "4a", 0.1996, 0.2831, 0.841]], "relaxed_in": "r²SCAN+U (U = 2.3 eV on Co)", "starting_structure": "a measured one from the Crystallography Open Database"}, "values": {"band_gap_eV": 2.92, "gap_type": "indirect, but nearly direct", "valence_top_at": "zone-boundary point k = (0.5, 0, 0)", "conduction_bottom_at": "Γ", "least_direct_gap_eV": 2.93, "least_direct_gap_at": "zone-boundary point k = (0.5, 0, 0)", "sizes_of_the_largest_moments_within_atomic_spheres_μB": {"Co": 2.86, "O": 0.21}}, "ground_state": {"method": "r²SCAN+U", "program": "dft", "energy_above_hull_meV_per_atom": 9, "band_gap_eV": 1.73, "magnetic_order": "antiferromagnetic"}, "run_times": {"this_property": ["HSE06 single point with band energies (72 atoms, 4 k-points, bands at 4 k-points, spin-polarised): 3.5 min on 32 vCPUs (Intel Xeon)."]}}